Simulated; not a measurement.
{"material": "amorphous Zn₇₄Si₂₆ oxide", "nominal_atomic_percent": {"O": 55.75, "Si": 11.5, "Zn": 32.74}, "how_its_cells_were_made": "The learned potential PET-MAD-S 1.6 cooled 6 melts of about 100 atoms (starting temperature 3100 to 4000 K) at 69 to 87 K/ps, with its pressure corrected to DFT's, to 45% of their starting temperature, and then to 300 K in a few ps. VASP, in r²SCAN+rVV10 without spin, then relaxed each glass's atoms and volume at 0 K. Springs kept the hot anions from pairing. So fast a quench leaves more disorder than a real glass has, and the composition may really crystallise or unmix.", "cell": "Number 6 of 6. One cell's values scatter about the glass's.", "atoms_in_the_cell": {"O": 57, "Si": 12, "Zn": 33}, "structure": {"method": "A learned potential's quench, last relaxed in r²SCAN+rVV10 by our DFT code.", "cubic_cell_side_angstrom": 10.847, "positions_angstrom": {"O": [[0.33, 6.18, 7.85], [8.03, 1.14, 2.38], [9.52, 8.47, 9.79], [2.93, 0.85, 6.25], [5.56, 6.67, 5.6], [8.21, 10.41, 8.5], [2.96, 5.08, 8.35], [3.71, 9.57, 10.72], [9.33, 0.53, 0.2], [2.12, 1.53, 0.54], [6.21, 3.44, 1.37], [1.02, 0.19, 9.27], [1.81, 7.98, 9.49], [4.78, 5.65, 1.77], [0.55, 2.77, 9.67], [0.57, 2.3, 4.83], [5.59, 0.84, 10.42], [6.76, 9.02, 10.83], [5.87, 1.5, 4.46], [4.47, 7.7, 3.21], [2.26, 7.68, 6.09], [3.96, 3.21, 2.64], [8.28, 10.0, 4.84], [8.05, 2.31, 9.25], [7.4, 7.81, 8.26], [7.41, 2.2, 6.45], [6.03, 4.65, 3.76], [9.22, 9.55, 2.12], [3.07, 1.76, 8.99], [5.43, 0.58, 6.96], [2.48, 5.88, 3.14], [9.21, 3.93, 0.81], [0.73, 3.85, 1.86], [4.83, 3.06, 6.29], [10.4, 1.12, 6.9], [3.6, 4.09, 10.75], [10.68, 0.92, 2.47], [4.72, 6.47, 9.63], [4.39, 9.61, 5.31], [10.82, 7.65, 4.68], [0.91, 9.97, 5.71], [2.88, 7.38, 1.03], [5.42, 10.53, 2.63], [0.3, 5.4, 10.5], [5.37, 3.91, 9.05], [1.42, 3.16, 7.14], [8.9, 3.8, 3.68], [1.18, 9.38, 0.75], [9.85, 3.72, 6.61], [7.74, 7.25, 2.78], [8.59, 6.57, 5.24], [9.67, 8.68, 7.15], [3.54, 9.81, 7.86], [10.25, 6.12, 2.06], [7.15, 4.84, 6.82], [1.98, 8.71, 3.59], [2.8, 0.47, 3.18]], "Si": [[5.22, 4.21, 2.41], [1.68, 1.61, 9.83], [8.67, 8.85, 8.41], [4.16, 4.97, 9.47], [4.1, 10.57, 6.54], [5.9, 1.84, 6.02], [0.12, 2.62, 6.36], [3.59, 6.65, 2.29], [10.56, 4.85, 1.05], [9.31, 0.29, 1.86], [1.31, 8.52, 5.04], [2.43, 8.58, 0.03]], "Zn": [[10.12, 6.72, 6.4], [9.76, 10.31, 5.96], [6.05, 7.68, 9.71], [8.83, 8.33, 4.13], [3.24, 2.73, 7.28], [8.85, 5.72, 3.41], [10.85, 7.05, 9.59], [7.44, 0.47, 10.06], [2.49, 3.4, 1.3], [4.1, 0.1, 9.36], [3.82, 9.6, 3.38], [6.15, 6.73, 3.67], [1.58, 10.57, 7.51], [7.93, 3.09, 2.13], [7.02, 0.06, 3.75], [8.64, 1.32, 7.67], [9.62, 2.54, 10.35], [7.23, 6.77, 6.66], [8.3, 3.88, 5.54], [1.74, 0.8, 4.69], [7.1, 3.67, 8.29], [2.25, 6.88, 7.91], [7.97, 8.39, 1.26], [0.94, 4.44, 8.61], [5.19, 2.73, 10.62], [1.54, 0.14, 1.78], [10.59, 2.81, 3.19], [0.92, 6.93, 2.94], [5.36, 10.08, 0.83], [4.03, 7.69, 5.36], [4.49, 1.42, 3.07], [5.49, 4.74, 5.71], [10.62, 9.98, 10.36]]}}, "density": {"method": "The volume that VASP's r²SCAN+rVV10 gave after the learned potential's quench.", "known_error": "It was 4% from the measured density (root mean square) in 45 oxide glasses and dense films.", "g_per_cm3": 4.43}, "thermal_conductivity": {"method": "Calculated by the harmonic theory of Allen and Feldman, in r²SCAN+rVV10 without spin, by our plane-wave PAW DFT code. That relaxed the cell's atoms again at its volume, to 0.003 eV/Å, and found its force constants by perturbation theory, at 500 eV and Γ. They were interpolated to 4×4×4 wavevectors, with the long-ranged forces of the Born charges. A mode's diffusivity sums its couplings to the others by the heat flux, and we gave that sum's delta function a Gaussian's standard deviation of 1.1 meV, which is four spacings of the lower half of the modes. The modes have Bose–Einstein statistics, and the structure is frozen at every temperature. Anharmonicity, the long free paths of sound waves, any electrons' heat and a film's interfaces are left out.", "known_error": "It usually reads low, and it failed its check on films. For about 55 bulk oxide glasses at room temperature, it gave a median 0.8 of the measured value, and 0.65 to 1.1 for eight in ten. About a quarter of those were measured as diffusivities, which we multiplied by our own heat capacities. For 19 oxide and nitride films the median was 0.8 too, but that range was 0.5 to 1.6, and it predicted the changes between one laboratory's films no better than assuming none. In–Zn and In–Ga–Zn oxides read 0.45 to 0.75, and no oxide of Hf or Zr could be checked. Other temperatures are nearly unchecked, and the cold values can be much lower still, as Si₃N₄'s was at 100 K.", "at_300_k_w_per_m_k": 0.654, "along_x_y_and_z_at_300_k_w_per_m_k": [0.647, 0.693, 0.623], "by_temperature_w_per_m_k": {"100 K": 0.414, "150 K": 0.516, "200 K": 0.58, "250 K": 0.623, "300 K": 0.654, "400 K": 0.695, "500 K": 0.718, "600 K": 0.733}}, "dielectric_response": {"method": "Perturbation theory in r²SCAN+rVV10 by our DFT code, on a shifted 2×2×2 mesh, with the ions' part from the harmonic modes at Γ. One soft mode can dominate that part in a cell.", "known_error": "These weren't themselves checked against measurements. In 356 oxide cells both constants were a median 2% above those of a method in VASP, whose static constant erred by about 25% against measured oxides. That one was 1.6 to 1.8 times too high for five of nine films with much La or Zr, and only 0.4 to 0.6 of the four highest measured constants, those of Nb₂O₅, SrTa₂O₆, LaLuO₃ and a bismuth borate.", "electronic_dielectric_constant": 3.21, "static_dielectric_constant": 11.3, "mean_born_charges_e": {"O": -1.85, "Si": 3.09, "Zn": 2.06}}, "run_times": ["r²SCAN+rVV10 relaxation, perturbation theory with a field and Allen–Feldman sums in our DFT code (102 atoms): 579 s on 16 vCPUs (AMD EPYC)."]}